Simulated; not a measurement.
{"formula": "CuMn3Cr8Se16", "space_group": "R3m", "property": "magnetic moments under pressure", "method": {"name": "r²SCAN, from cells of slightly less and more volume with the shape and atoms relaxed, at 0 K", "program": "dft", "known_error": "In our tests of r²SCAN on three strongly magnetic metals, the net moment's fall with pressure was within 12% of the measured one in two of them, but three times too small in YFe₂, and in 29 crystals whose d ln m/d ln V was 1 or more, another meta-GGA found no magnetic order in half, and typically differed by a factor of two in the rest."}, "notes": ["r²SCAN can give V, Cr or Mn moments that are too large, or that the real metal lacks, and may then make it far too soft. In one test, on ten metals in which a third or more of the atoms were of those elements and had at least 1 μB, three bulk moduli were 24 to 43% below the measured ones, and the rest within 18%.", "The remaining notes are on the crystal's structure and ground state.", "Without a U, r²SCAN can turn an insulating sulfide or selenide with moments into a metal, as r²SCAN did GaV₄S₈ in our tests, though most such metals had no gap in HSE06 either.", "r²SCAN can give a metal moments that are too large, or that the real one lacks, and can choose the wrong order."], "caution": "The crystal's structure or ground state is in some doubt; see the notes after the results.", "values": {"log_moment_slope_with_log_volume": 0.37, "hydrostatic_bulk_modulus_GPa": 75.7}, "structure": {"cell": {"a": 7.49, "c": 36.616}, "sites": [["Cu", "3a", 0, 0, 0.0001], ["Mn", "3a", 0, 0, 0.1249], ["Mn", "3a", 0, 0, 0.4996], ["Mn", "3a", 0, 0, 0.6246], ["Cr", "3a", 0, 0, 0.3139], ["Cr", "3a", 0, 0, 0.812], ["Cr", "9b", 0.1654, 0.8346, 0.3944], ["Cr", "9b", 0.1654, 0.8346, 0.8967], ["Se", "3a", 0, 0, 0.1931], ["Se", "3a", 0, 0, 0.4316], ["Se", "3a", 0, 0, 0.6921], ["Se", "3a", 0, 0, 0.934], ["Se", "9b", 0.1526, 0.8474, 0.2696], ["Se", "9b", 0.1529, 0.8471, 0.7684], ["Se", "9b", 0.1767, 0.8233, 0.0218], ["Se", "9b", 0.1807, 0.8193, 0.5227]], "relaxed_in": "r²SCAN", "starting_structure": "a guess, made by putting other elements into another crystal's structure, and relaxing or resizing it with learned potentials"}, "ground_state": {"method": "r²SCAN", "program": "dft", "energy_above_hull_meV_per_atom": 0, "magnetic_order": "ferromagnetic"}, "notes_on_the_results": {"notes": ["With 2% less and more volume (steps of 0.02 in ln V), and the shape and atoms relaxed, in the same magnetic order, the pressure changes by +1.58 and −1.45 GPa, which is a bulk modulus of 75.7 GPa. Each 1% of volume changes a by 0.34% and c by 0.33%.", "The integral of the spin density's size, which is 1.56 μB per atom, changes by −0.74% when squeezed and by +0.75% when stretched, so d ln m/d ln V is 0.37. The net moment doesn't change.", "The remaining notes are on the crystal's structure and ground state.", "The Mn ions lie on a symmetry axis and, by a rough count from the net moment, may have their d level partly filled, and no run started from a Jahn–Teller distortion that alternates from ion to ion. So r²SCAN could have missed a gap that needs such a distortion, or an order of the orbitals or charges.", "The ground state's Fermi level lies about 0.3 eV below a gap of about 0.5 eV, with 1 hole between them for every 28 atoms."]}, "run_times": {"this_property": ["r²SCAN relaxation in a fixed cell, 5 runs (28 atoms, 196 k-points, spin-polarised): from 1.9 min to 6.0 min (both of those: 4 steps) on 16 vCPUs, summing to 22 min."]}}